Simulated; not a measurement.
{"formula": "Cs2U3O8(TeO3)2", "space_group": "P-1", "property": "infrared spectrum", "method": {"name": "r²SCAN, from the harmonic vibrations at Γ and the Born charges", "program": "dft", "known_error": "In our tests of r²SCAN on 200 measured infrared and Raman lines of 41 crystals, half of the frequencies were within 1.6% and nine in ten within 7%, soft ones worst, but no intensity was compared with a measurement."}, "notes": ["By symmetry, the optical modes are 30Ag, seen in Raman spectra alone; and 30Au, seen in infrared spectra alone.", "Only a few kinds of bond are examined in naming a mode's motion, so it may also stretch others.", "The lines are at their harmonic, transverse frequencies. Stability away from Γ wasn't calculated. Intensities are areas, averaged over directions and for a mole of the formula as it's written. A relative one has the largest as 100, and is null where symmetry forbids the line. Only the main shares of the kinetic energy are given.", "In our test on UO₂F₂, two programs' U–O stretches differed by 5 to 7%.", "The values leave out spin–orbit coupling.", "The remaining notes are on the crystal's structure and ground state.", "Where empty 5f levels set the gap, that in r²SCAN can be far narrower than a hybrid functional's, and we haven't tested it against measurement.", "With spin–orbit coupling a gap in r²SCAN is usually too narrow, so it needn't be nearer the real one than the gap without."], "caution": "Some of these results are doubtful; see the notes after them.", "values": {"infrared_active_lines": 30, "strongest_line_cm-1": 843, "its_intensity_km_per_mol": 2387, "total_intensity_km_per_mol": 15775, "highest_polar_longitudinal_frequency_cm-1": 909, "lines": [{"frequency_cm-1": 26, "symmetry": "Au", "relative_intensity": 3, "raman_active": false, "kinetic_energy": "O 41%, U 30%, Cs 18%"}, {"frequency_cm-1": 38, "symmetry": "Ag", "relative_intensity": null, "raman_active": true, "kinetic_energy": "Cs 69%"}, {"frequency_cm-1": 40, "symmetry": "Au", "relative_intensity": 0, "raman_active": false, "kinetic_energy": "Cs 48%, U 20%, O 16%"}, {"frequency_cm-1": 55, "symmetry": "Ag", "relative_intensity": null, "raman_active": true, "kinetic_energy": "Cs 74%"}, {"frequency_cm-1": 56, "symmetry": "Au", "relative_intensity": 0, "raman_active": false, "kinetic_energy": "Cs 60%, U 30%"}, {"frequency_cm-1": 59, "symmetry": "Ag", "relative_intensity": null, "raman_active": true, "kinetic_energy": "O 35%, Te 25%, U 22%"}, {"frequency_cm-1": 62, "symmetry": "Ag", "relative_intensity": null, "raman_active": true, "kinetic_energy": "Cs 90%"}, {"frequency_cm-1": 72, "symmetry": "Au", "relative_intensity": 3, "raman_active": false, "kinetic_energy": "Cs 69%, U 20%"}, {"frequency_cm-1": 72, "symmetry": "Ag", "relative_intensity": null, "raman_active": true, "kinetic_energy": "Te 31%, U 30%, Cs 25%"}, {"frequency_cm-1": 78, "symmetry": "Au", "relative_intensity": 0, "raman_active": false, "kinetic_energy": "Cs 42%, U 29%, Te 16%"}, {"frequency_cm-1": 85, "symmetry": "Ag", "relative_intensity": null, "raman_active": true, "kinetic_energy": "O 46%, Te 25%, U 20%"}, {"frequency_cm-1": 89, "symmetry": "Au", "relative_intensity": 0, "raman_active": false, "kinetic_energy": "U 50%, Te 26%, O 22%"}, {"frequency_cm-1": 97, "symmetry": "Ag", "relative_intensity": null, "raman_active": true, "kinetic_energy": "U 46%, O 32%, Te 17%"}, {"frequency_cm-1": 112, "symmetry": "Au", "relative_intensity": 3, "raman_active": false, "kinetic_energy": "U 49%, O 26%, Te 21%"}, {"frequency_cm-1": 120, "symmetry": "Ag", "relative_intensity": null, "raman_active": true, "kinetic_energy": "U 48%, O 46%"}, {"frequency_cm-1": 122, "symmetry": "Au", "relative_intensity": 2, "raman_active": false, "kinetic_energy": "O 70%"}, {"frequency_cm-1": 130, "symmetry": "Ag", "relative_intensity": null, "raman_active": true, "kinetic_energy": "O 66%, Te 24%"}, {"frequency_cm-1": 142, "symmetry": "Ag", "relative_intensity": null, "raman_active": true, "kinetic_energy": "O 56%, Te 22%, U 21%"}, {"frequency_cm-1": 143, "symmetry": "Au", "relative_intensity": 3, "raman_active": false, "kinetic_energy": "U 36%, Te 35%, O 28%"}, {"frequency_cm-1": 155, "symmetry": "Ag", "relative_intensity": null, "raman_active": true, "kinetic_energy": "O 38%, Te 34%, U 26%"}, {"frequency_cm-1": 159, "symmetry": "Au", "relative_intensity": 10, "raman_active": false, "kinetic_energy": "U 56%, O 26%, Te 17%"}, {"frequency_cm-1": 161, "symmetry": "Ag", "relative_intensity": null, "raman_active": true, "kinetic_energy": "O 81%"}, {"frequency_cm-1": 176, "symmetry": "Au", "relative_intensity": 6, "raman_active": false, "kinetic_energy": "O 81%"}, {"frequency_cm-1": 195, "symmetry": "Au", "relative_intensity": 26, "raman_active": false, "kinetic_energy": "O 84%"}, {"frequency_cm-1": 197, "symmetry": "Ag", "relative_intensity": null, "raman_active": true, "kinetic_energy": "O 73%, Te 24%"}, {"frequency_cm-1": 204, "symmetry": "Ag", "relative_intensity": null, "raman_active": true, "kinetic_energy": "O 82%, Te 16%"}, {"frequency_cm-1": 219, "symmetry": "Au", "relative_intensity": 0, "raman_active": false, "kinetic_energy": "O 90%"}, {"frequency_cm-1": 223, "symmetry": "Au", "relative_intensity": 10, "raman_active": false, "kinetic_energy": "O 90%"}, {"frequency_cm-1": 230, "symmetry": "Ag", "relative_intensity": null, "raman_active": true, "kinetic_energy": "O 99%"}, {"frequency_cm-1": 243, "symmetry": "Au", "relative_intensity": 22, "raman_active": false, "kinetic_energy": "O 69%, U 22%"}, {"frequency_cm-1": 253, "symmetry": "Au", "relative_intensity": 60, "raman_active": false, "kinetic_energy": "O 88%"}, {"frequency_cm-1": 257, "symmetry": "Ag", "relative_intensity": null, "raman_active": true, "kinetic_energy": "O 88%"}, {"frequency_cm-1": 261, "symmetry": "Au", "relative_intensity": 5, "raman_active": false, "kinetic_energy": "O 91%"}, {"frequency_cm-1": 265, "symmetry": "Ag", "relative_intensity": null, "raman_active": true, "kinetic_energy": "O 84%"}, {"frequency_cm-1": 271, "symmetry": "Au", "relative_intensity": 2, "raman_active": false, "kinetic_energy": "O 90%"}, {"frequency_cm-1": 274, "symmetry": "Ag", "relative_intensity": null, "raman_active": true, "kinetic_energy": "O 88%"}, {"frequency_cm-1": 282, "symmetry": "Au", "relative_intensity": 14, "raman_active": false, "kinetic_energy": "O 84%"}, {"frequency_cm-1": 307, "symmetry": "Ag", "relative_intensity": null, "raman_active": true, "kinetic_energy": "O 99%"}, {"frequency_cm-1": 309, "symmetry": "Au", "relative_intensity": 3, "raman_active": false, "kinetic_energy": "O 92%"}, {"frequency_cm-1": 337, "symmetry": "Ag", "relative_intensity": null, "raman_active": true, "kinetic_energy": "O 97%"}, {"frequency_cm-1": 338, "symmetry": "Au", "relative_intensity": 74, "raman_active": false, "kinetic_energy": "O 99%"}, {"frequency_cm-1": 364, "symmetry": "Ag", "relative_intensity": null, "raman_active": true, "kinetic_energy": "O 97%"}, {"frequency_cm-1": 378, "symmetry": "Ag", "relative_intensity": null, "raman_active": true, "kinetic_energy": "O 90%"}, {"frequency_cm-1": 384, "symmetry": "Au", "relative_intensity": 43, "raman_active": false, "kinetic_energy": "O 89%"}, {"frequency_cm-1": 424, "symmetry": "Au", "relative_intensity": 35, "raman_active": false, "kinetic_energy": "O 97%"}, {"frequency_cm-1": 433, "symmetry": "Ag", "relative_intensity": null, "raman_active": true, "kinetic_energy": "O 97%"}, {"frequency_cm-1": 450, "symmetry": "Au", "relative_intensity": 51, "raman_active": false, "kinetic_energy": "O 96%"}, {"frequency_cm-1": 531, "symmetry": "Ag", "relative_intensity": null, "raman_active": true, "kinetic_energy": "O 99%"}, {"frequency_cm-1": 663, "symmetry": "Ag", "relative_intensity": null, "raman_active": true, "kinetic_energy": "O 89%", "motion": "stretches Te–O"}, {"frequency_cm-1": 667, "symmetry": "Au", "relative_intensity": 67, "raman_active": false, "kinetic_energy": "O 91%", "motion": "stretches Te–O"}, {"frequency_cm-1": 677, "symmetry": "Au", "relative_intensity": 52, "raman_active": false, "kinetic_energy": "O 92%", "motion": "stretches Te–O"}, {"frequency_cm-1": 678, "symmetry": "Ag", "relative_intensity": null, "raman_active": true, "kinetic_energy": "O 93%", "motion": "stretches Te–O"}, {"frequency_cm-1": 752, "symmetry": "Ag", "relative_intensity": null, "raman_active": true, "kinetic_energy": "O 97%"}, {"frequency_cm-1": 773, "symmetry": "Au", "relative_intensity": 13, "raman_active": false, "kinetic_energy": "O 95%", "motion": "stretches Te–O"}, {"frequency_cm-1": 790, "symmetry": "Ag", "relative_intensity": null, "raman_active": true, "kinetic_energy": "O 99%", "motion": "stretches U–O"}, {"frequency_cm-1": 797, "symmetry": "Au", "relative_intensity": 49, "raman_active": false, "kinetic_energy": "O 96%", "motion": "stretches Te–O and U–O"}, {"frequency_cm-1": 826, "symmetry": "Ag", "relative_intensity": null, "raman_active": true, "kinetic_energy": "O 95%", "motion": "stretches U–O and Te–O"}, {"frequency_cm-1": 834, "symmetry": "Au", "relative_intensity": 0, "raman_active": false, "kinetic_energy": "O 88%", "motion": "stretches U–O"}, {"frequency_cm-1": 843, "symmetry": "Au", "relative_intensity": 100, "raman_active": false, "kinetic_energy": "O 88%", "motion": "stretches U–O"}, {"frequency_cm-1": 845, "symmetry": "Ag", "relative_intensity": null, "raman_active": true, "kinetic_energy": "O 90%", "motion": "stretches U–O"}]}, "structure": {"cell": {"a": 7.017, "b": 7.662, "c": 8.616, "alpha": 110.48, "beta": 100.01, "gamma": 99.36}, "sites": [["Cs", "2i", 0.2964, 0.63, 0.1797], ["U", "1a", 0, 0, 0], ["U", "2i", 0.3983, 0.8213, 0.7713], ["Te", "2i", 0.1507, 0.3222, 0.4692], ["O", "2i", 0.033, 0.7722, 0.7461], ["O", "2i", 0.0388, 0.1898, 0.9199], ["O", "2i", 0.2013, 0.581, 0.4991], ["O", "2i", 0.3192, 0.9921, 0.0258], ["O", "2i", 0.3582, 0.2573, 0.3701], ["O", "2i", 0.3742, 0.0046, 0.6876], ["O", "2i", 0.3999, 0.6186, 0.8364]], "relaxed_in": "r²SCAN", "starting_structure": "a measured one from the Crystallography Open Database"}, "ground_state": {"method": "r²SCAN", "program": "dft", "energy_above_hull_meV_per_atom": 0, "magnetic_order": "none"}, "notes_on_the_results": {"notes": ["The Born charges, as means over directions and each element's atoms, are 1.40 for Cs, 5.64 for U, 3.47 for Te and −1.90 for O. A line's dipole needn't follow from the mean Born charges, since their principal values run from 1.18 to 1.80 for Cs, from 4.25 to 7.12 for U, from 1.72 to 4.70 for Te and from −4.70 to −0.44 for O.", "The polar mode at 26 cm⁻¹ is so soft that a small error in the forces would move it far."]}, "run_times": {"this_property": ["r²SCAN DFPT Γ-point phonons, permittivity and Born charges with their ground state (21 atoms, 45 k-points, 96-point k-mesh for the field's response in a reduced basis): 36 min on 16 vCPUs (AMD EPYC)."]}}